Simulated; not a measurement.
{"film": "amorphous InGaZnO₄", "defect": "one added Cl", "method": "Plane-wave PAW DFT in our DFT code, at the one k-point (¼, ¼, ¼) and at the film's own fixed lattice. r²SCAN found the structures, with the middle of a smooth cutoff at 330 eV in the searches and then at 540 eV. HSE06, DD-PBE0 and HISS are single points at those structures, at 510 eV. DD-PBE0 has 1/ε∞ = 0.276 of exact exchange, by the film's calculated ε∞, and HISS is a double range-separated hybrid. An even number of electrons was relaxed without spin, and then tested for a lower magnetic state in r²SCAN, but not in the hybrids. \"HSE06, relaxed\" is no single point, but has each structure converged again in HSE06. At each charge DFT relaxed starting structures about the site. Where a first round of those gave a form of the wanted sort, with an even number of electrons, a learned potential proposed more. The lowest form of that sort was taken, which needn't be the lowest in the cell. Where hops were searched, it then settled, step by step, into any lower minimum that it reaches with its charge kept, either over less than 0.2 eV or, if that minimum is no hop away, by a way no higher than its lowest hop. The film wasn't annealed about it. Only the ion Cl⁻ was searched, between the film's atoms or in the place of an O that it pushes out. The first starts lay within about 3.5 Å of the chosen O, and were followed wherever they relaxed to. A formation energy has the Fermi level at the same method's conduction edge, counts Cl from ½Cl₂ at rest, and has Kumagai and Oba's correction for a charge's images. A site that has no such form, as one that traps nothing, has no value. Two sites that lead to one form count once. Each quantity is over the sites that have it in all the methods shown, if there are at least four, and a method that lacks over a fifth of its sites isn't shown. Any groups are by the metals about the defect's anion, or for a level or a filling about the O that was taken out.", "film's_making": "The film is modelled by 8 cubic, periodic and stoichiometric cells of 168 atoms, with no surface and no hydrogen of their own. A learned potential cooled each from a melt, at 10 K/ps from 1,900 to 700 K, at no pressure. r²SCAN relaxed the cells to zero pressure, though a cube keeps a shear stress of about 1 GPa, and aged them: it put a vacancy (neutral, and +2) or a proton at each O, or a hydride beside each metal atom, relaxed, undid that and relaxed again, and kept any form that was over 0.04 eV lower with no O–O or metal–metal bond. A wider search can still find lower ones. A sputtered or ALD film isn't made so, and its structure may differ.", "known_errors": {"levels": "At 30 sites of ten such defects in three compositions, r²SCAN's search was repeated with up to twice the starts and other random shakes. Of their 55 forms, 51 kept their energy within 0.05 eV. The other four differed by 0.3 to 0.5 eV (20 to 35% of r²SCAN's mean gap), two each way, so a search can miss a lower form. In cells four times as large, relaxed again in r²SCAN at the lower cutoff and with no new search, 55 formation energies moved by 0.13 eV, and 39 levels by 0.12 (root mean squares; both about 9% of that gap). Those of charged added O, of two holes and of two trapped electrons moved by up to 0.5. At the same structures, 16 r²SCAN levels differed in VASP by 0.04 eV, and 47 formation energies by 0.08 (root mean squares; 3 and 6% of that gap)."}, "lab_check": {"levels": "No energy or level of this defect in an amorphous film was compared with a measurement, so those and their trends with composition are unchecked. In crystals, the enthalpies of making ZnCl₂, GaCl₃ and InCl₃ from their metals' oxides and Cl₂, with O₂ given off, were compared with measured ones, at 298 K and with r²SCAN's harmonic modes. HSE06's were 0.06 eV off for each Cl (a root mean square; 25% of these small enthalpies), within our bar of 0.2 eV, r²SCAN's 28%, DD-PBE0's 24% and HISS's 9%. HSE06's changes between metals were off by 12% of the measured changes, within our bar of 50%. None has dispersion, which would lower these open crystals, so errors may cancel there. HSE06's gap of amorphous InGaZnO₄ is 21% under measured ones, and DD-PBE0's and HISS's are 8 to 9% over."}, "density_g/cm³": 5.84, "sites": "16 in 8 cells, each an O that was chosen at random, apart from its cell's others", "of_which_are_in_a_lower_form_of_their_cell,_to_which_the_defect_led,_and_needn't_be_typical": 1, "of_which_had_their_hops_searched,_and_so_could_settle_lower": 16, "mean_gap_eV": {"r²SCAN": 1.37, "HSE06": 2.49, "DD-PBE0": 3.43, "HISS": 3.4, "HSE06, relaxed": 2.54}, "the formation energy at charge −1, in eV": {"sites": 15, "mean": {"r²SCAN": -0.85, "HSE06": -0.71, "DD-PBE0": -1.16, "HISS": -1.25, "HSE06, relaxed": -0.74}, "standard_deviation": {"r²SCAN": 0.45, "HSE06": 0.46, "DD-PBE0": 0.45, "HISS": 0.46, "HSE06, relaxed": 0.45}, "least": {"r²SCAN": -1.65, "HSE06": -1.5, "DD-PBE0": -1.95, "HISS": -2.02, "HSE06, relaxed": -1.53}, "most": {"r²SCAN": 0.06, "HSE06": 0.24, "DD-PBE0": -0.22, "HISS": -0.29, "HSE06, relaxed": 0.2}}}